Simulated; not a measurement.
{"formula": "MgZrPt2Sb2", "space_group": "I-42d", "property": "Bader charges", "method": {"name": "r²SCAN, with Bader's analysis of the density", "program": "our DFT code", "known_error": "In our tests on over 100 crystals, our DFT code's and VASP's mean charges of an element differed by 0.01 e in the median, and by about 0.3 e at most, in perchlorates, where our DFT code's match a calculation with all the electrons."}, "notes": ["A Bader charge is not an oxidation state: in a salt it's usually smaller, and in an alloy it also counts how the atoms share the space.", "Our own script averages the atoms' charges, and gives any maximum of the density on a bond between two like atoms of a non-metal or metalloid to those atoms.", "The values leave out spin–orbit coupling.", "The remaining notes are on the crystal's structure and ground state.", "The ground state's two gaps alone don't show whether spin–orbit coupling has inverted the bands.", "With spin–orbit coupling a gap in r²SCAN is usually too narrow, unless the bands are inverted, so it needn't be nearer the real one than the gap without."], "caution": "The crystal's structure or ground state is in some doubt; see the notes after the results.", "values": {"mean_charges_e": {"Mg": 1.65, "Zr": 1.76, "Pt": -1.66, "Sb": -0.04}, "mean_basin_volumes_Å3": {"Mg": 6.1, "Zr": 14.5, "Pt": 27.4, "Sb": 26.4}}, "structure": {"cell": {"a": 6.346, "c": 12.727}, "sites": [["Mg", "4a", 0, 0, 0], ["Zr", "4b", 0, 0, 0.5], ["Pt", "8d", 0.2608, 0.25, 0.125], ["Sb", "8c", 0, 0, 0.245]], "relaxed_in": "r²SCAN", "starting_structure": "a calculated one from the Open Quantum Materials Database"}, "ground_state": {"method": "r²SCAN", "program": "our DFT code", "energy_above_hull_meV_per_atom": 0, "magnetic_order": "none"}, "notes_on_the_results": {"notes": ["The remaining notes are on the crystal's structure and ground state.", "Without spin–orbit coupling, a narrow gap in r²SCAN of a compound of Sb, Te, Hg or Tl can be too wide as well as too narrow."]}, "run_times": {"this_property": ["Our DFT code, r²SCAN single point with Bader charges (12 atoms, 147 k-points): 31 s on 4 vCPUs (AMD EPYC)."]}}